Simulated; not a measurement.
{"formula": "Rb2NaGeBr5", "space_group": "Cmc2_1", "property": "refractive index and optical absorption", "method": {"name": "r²SCAN+rVV10 by independent particles, moved to HSE06's gap, without excitons, local fields, phonons or spin–orbit coupling", "program": "dft", "known_error": "In our tests on 54 crystals with direct gaps over 1.2 eV, it missed the refractive index measured below the gap by 3% on average, while Abbe numbers were about a quarter too high, and absorption near the edge was often only half the measured."}, "notes": ["The onsets share the error of HSE06's gap. In our tests on 31 oxides and halides of Zn, Cd, Ga, In, Ge, Sn or Sb, HSE06's gap was nearly always narrower than the measured one, by 0.55 eV on average.", "Coordinates of k are in the reciprocal axes of the conventional cell.", "The remaining notes are on the crystal's structure and ground state.", "The gap of a halide in r²SCAN+rVV10 is typically 25 to 35% too narrow, by our tests."], "caution": "Some of these results are doubtful; see the notes after them.", "structure": {"cell": {"a": 4.804, "b": 18.554, "c": 13.336}, "sites": [["Rb", "4a", 0, 0.1113, 0], ["Rb", "4a", 0, 0.1431, 0.3729], ["Na", "4a", 0, 0.215, 0.6569], ["Ge", "4a", 0, 0.4633, 0.2357], ["Br", "4a", 0, 0.055, 0.6396], ["Br", "4a", 0, 0.2877, 0.0261], ["Br", "4a", 0, 0.3305, 0.3074], ["Br", "4a", 0, 0.3705, 0.6845], ["Br", "4a", 0, 0.4898, 0.9196]], "relaxed_in": "r²SCAN+rVV10", "starting_structure": "a calculated one from the Alexandria database"}, "values": {"refractive_index_at_long_wavelengths": 1.89, "electronic_permittivity": 3.56, "refractive_index_at_589_nm": 1.96, "refractive_index_at_589_nm_by_polarisation": {"along a": 2.01, "along b": 1.95, "along c": 1.93}, "birefringence_at_long_wavelengths": 0.047, "birefringence_at_589_nm": 0.079, "abbe_number": 14, "onset_of_direct_absorption_at_1_per_μm_eV": 3.62, "onset_above_band_gap_eV": 0.63, "onset_of_direct_absorption_at_10_per_μm_eV": 3.67, "direct_absorption_at_589_nm_per_μm": 0, "efficiency_of_an_ideal_solar_cell_0.5_μm_thick_by_direct_absorption_percent": 0.8}, "ground_state": {"method": "r²SCAN+rVV10", "program": "dft", "energy_above_hull_meV_per_atom": 57, "magnetic_order": "none"}, "notes_on_the_results": {"notes": ["Every transition is moved up by 0.52 eV, which makes the least direct gap 3.30 eV, as in HSE06. The band gap in HSE06 is 2.99 eV, and without phonons nothing is absorbed between the two.", "The transition across r²SCAN+rVV10's least direct gap, at the zone-boundary point k = (0.5, 0.5, 0), is forbidden or nearly so: its Kane energy 2|p|²/m is under 0.01 eV. The first transition at that point whose mean Kane energy is 1 eV or more lies 0.47 eV higher.", "Direct absorption that is under 1 per μm, but can still matter in a thick piece, begins at the least direct gap of 3.30 eV.", "Some polarisation reaches 1 per μm at 3.62 eV, and at 3.72 eV all of them do, a spread of 0.11 eV. By axis, it is first reached at 3.62 eV along a, 3.72 eV along b and 3.63 eV along c.", "Up to 10 eV, the mean ε₂, smoothed by 0.1 eV, has peaks of 3.3 at 3.8 eV, 3.8 at 5.1 eV, 3.1 at 6.1 eV and 3.8 at 8.5 eV.", "Sunlight (AM1.5G) offers 1.9 mA/cm² above the band gap of 2.99 eV, of which a film 500 nm thick on a mirror, with no reflection at its front, absorbs 0.3 by direct transitions. With only the radiative loss of a perfect absorber with that gap, a film's efficiency would be 0.8%. With so indirect a gap a real film also absorbs with a phonon's help, as silicon does, and could be far more efficient.", "Spin–orbit coupling, which is left out, narrows the band gap by 0.07 eV, and may move the onsets by as much."]}, "run_times": {"this_property": ["HSE06 single point with band energies (18 atoms, 20 k-points, bands at 3 k-points): 26 s on 32 vCPUs (Intel Xeon).", "r²SCAN+rVV10 single point with independent-particle optics (18 atoms, 48 k-points, 24-point k-mesh for the optics, 178 bands, k·p interpolation between the k-points): 2.8 min on 4 vCPUs (Intel Xeon).", "r²SCAN+rVV10 single point with independent-particle optics (18 atoms, 48 k-points, 1 k-point for the optics, 42 empty bands): 94 s on 4 vCPUs (Intel Xeon).", "Together these used 31 vCPU-minutes."]}}